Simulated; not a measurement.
{"formula": "Ni2Rh4Sn2B", "space_group": "I4/mmm", "property": "pair of antisites", "of": {"defect": "Ni and Rh on each other's sites", "charge": 0}, "method": {"name": "r²SCAN supercell, relaxed in a fixed cell", "program": "dft", "known_error": "It wasn't checked against measurement; in our tests larger cells changed it by up to 0.52 eV, and may change it by more where the two atoms aren't neighbours or leave their sites."}, "notes": ["The values leave out spin–orbit coupling."], "caution": "The crystal's structure or ground state is in some doubt; see the notes after the results.", "values": {"energy_to_exchange_two_nearby_atoms_eV": 0.17}, "structure": {"cell": {"a": 5.669, "c": 7.611}, "sites": [["Ni", "4e", 0, 0, 0.2592], ["Rh", "8h", 0.2547, 0.2547, 0], ["Sn", "4d", 0, 0.5, 0.25], ["B", "2a", 0, 0, 0]], "relaxed_in": "r²SCAN", "starting_structure": "a calculated one from the Alexandria database"}, "ground_state": {"method": "r²SCAN", "program": "dft", "energy_above_hull_meV_per_atom": 9, "magnetic_order": "ferromagnetic", "kind_of_order_is_decided_in_this_method": false}, "notes_on_the_results": {"notes": ["Two nearby atoms of unlike elements, from among B, Ni, Rh and Sn, were exchanged in a ferromagnetic supercell of 54 atoms that repeats every 9.5 Å, and all atoms were relaxed in the fixed cell.", "The cheapest pair that stays exchanged is Ni–Rh (2.69 Å), whose exchange takes 0.17 eV.", "The mean distance to the atoms that were nearest to each site goes from 1.97 to 2.03 Å with Rh on Ni's site (1 B) and from 2.04 to 1.98 Å with Ni on Rh's site (1 B).", "The exchanged atoms' moments: Ni +0.1 μB, against +0.3 on its own site. Each is counted in a sphere whose size follows the atom's shortest bond, so part of a change can come from that. It changes the crystal's net moment by −0.48 μB.", "A learned potential (PET-OMat) gave DFT its first guesses, and found no other low minimum by pushing the atoms around this pair, leaving aside any in which it goes back. Also relaxed: Ni–Rh (2.84 Å), 0.02 eV higher; B–Rh (4.28 Å), 1.18 eV higher. B–Rh (2.04 Å) and B–Ni (1.97 Å) don't count, since on relaxing one of the two atoms goes back to its own site. Further pairs were relaxed only with that potential, which puts Ni–Sn (2.84 Å), Rh–Sn (2.76 Å), B–Rh (4.46 Å) and 2 more higher, though it can misrank them.", "The remaining notes are on the crystal's structure and ground state.", "The magnetic order is undecided, since the lowest states are too close to rank with confidence. DFT often gives a metal weak moments that the real one lacks, so this one's may not be real."]}, "run_times": {"this_property": ["The learned potential PET-OMat, relaxations of a supercell with an antisite pair, 2 runs (54 atoms): 30 s (7 defect positions) and 64 s (3 defect positions) on 16 vCPUs.", "r²SCAN relaxation in a fixed cell, 7 runs (54 atoms, 3×3×3 k-mesh, spin-polarised): from 2.1 min (4 steps) to 7.2 min (12 steps) on 16 vCPUs, summing to 32 min.", "r²SCAN single point, 18 runs (spin-polarised): from 57 s (9 atoms, 1,152 k-points) to 17 min (54 atoms, 192 k-points) on 16 vCPUs, summing to 77 min.", "r²SCAN single point (9 atoms, 162 k-points, spin-polarised): 30 s on 4 vCPUs (Intel Xeon).", "Together these used 29 vCPU-hours.", "Its runs, timed or not, include those on the perfect crystal."]}}